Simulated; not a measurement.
{"material": "amorphous SiO₂/largely crystalline HfO₂ with an oxide layer of 50% Lu and 50% Nb, at 3.6×10¹⁴ cations/cm²", "family": "thinner and thicker dipole layers between amorphous silica and largely crystalline hafnia", "design": {"dopant": "Lu", "codopant": "Nb", "share": 50, "cations": 4}, "added_cations_1e14_per_cm2": {"Lu": 1.81, "Nb": 1.81}, "method": "Learned potentials made this structure. NEP89 quenched the two films, and PET-MAD relaxed them, and then, with every mass set to 25 u, melted the middle of the stack at 5000 K, held it at 3200 K for 4.5 ps, cooled it to 1400 K in 9 ps and then to 100 K, and relaxed it. r²SCAN at 500 eV (PAW, Γ point, dipole correction) then relaxed it for up to 12 steps, towards 0.12 eV/Å. Atoms tagged 0 stayed where the potentials put them, and those tagged 2 moved as one body. The undoped stacks' and crystalline oxides' values were calculated beforehand in the DFT code, with the same PAW files. A threshold shift is the vacuum step of a blank, which is the same stack with a layer of HfO₂, less this stack's. The blank's layer has as many cations as this one. What HSE06 adds to the blank is taken from a blank with eight. No cell was tested for whether bonds still join the silica to the hafnia.", "check_against_measurements": "At this dose the method failed its check. With La, Al and Y, mean shifts from the blank were 0.165 V off, where predicting no shift gives 0.166, though the three came out in the measured order. From the stack with no layer, which wasn't the check's zero, they were 0.05 V off. The measured values were interpolated or scaled from other doses, and the other elements and quantities are unchecked at this one. No measured shift was compared for Lu. No measured shift was compared for Nb.", "limits": "There is no silicon channel, gate metal or fixed charge, and the layer was put at the interface by hand. The potentials have no explicit long-range electrostatics. PET-MAD's energies favour large dipoles more than r²SCAN's do, so it probably exaggerates differences between layers. The slab's free faces can set its gap. The melt's height is fixed by an assumed volume for each oxide, which the added thickness mostly repeats.", "note": "This is one small glass. Its step scatters from glass to glass by 0.6 to 1.2 V, depending on the layer, so only the mean of many is a prediction. A state's shares are as the DFT code divides it among the atoms, and another division would give other shares.", "zero_of_the_shifts": "The blank only adds HfO₂ to HfO₂, which should shift nothing, yet its vacuum step lies 0.21 ± 0.05 V from that of the stack with no layer, for an unknown cause. So the zero of these shifts is unsure by about that much, and those from the blank were mostly more negative than the measured ones. This layer's mean shift is negative from the blank and positive from the stack with no layer, so the calculation doesn't show which way it moves a threshold.", "threshold_shift_of_all_cells_V": {"mean": -0.045, "standard_error": 0.076, "cells": 127, "mean_from_the_stack_with_no_layer": 0.175}, "r2SCAN": {"vacuum_step_hafnia_less_silica_eV": -0.994, "slab_gap_eV": 4.075, "highest_filled_state_shares": {"O": 0.95, "Si": 0.0, "Hf": 0.04, "Nb": 0.0, "Lu": 0.0}, "lowest_empty_state_shares": {"O": 0.33, "Si": 0.02, "Hf": 0.03, "Nb": 0.62, "Lu": 0.01}, "threshold_shift_V": 0.331, "largest_force_left_eV_per_angstrom": 0.098, "dopants": {"Lu": {"effective_coordination_number": 4.34, "oxygen_bond_angstrom": 2.135, "share_of_its_oxygens_on_Si": 0.44, "share_of_its_oxygens_on_Hf": 0.44}, "Nb": {"effective_coordination_number": 4.83, "oxygen_bond_angstrom": 1.919, "share_of_its_oxygens_on_Si": 0.5, "share_of_its_oxygens_on_Hf": 0.4}}, "Si_O_Si_bridges": 42, "oxygens_on_one_Si": 12, "O_O_bonds": 0}, "structure_from_the_learned_potentials": {"cell_angstrom": [10.5, 10.5, 28.0], "elements": "O O O O O O O O O Si O O Si Si O Si Si Si O O O O O O O Si O O O O O Si O O O O O O O O O O Si Si Si O Si O O O Si O O O Si Si O O Si Si Si O Si O Si Si O O Si O Si Si O Hf O O Hf Hf Hf O O Hf Hf O O O O Hf O O O O Hf Hf Hf Hf Hf O O O O Hf Hf O O O Hf O Hf O O O Hf Hf O O Hf O O Hf O Hf O O O Hf Hf O O O O O O Hf O O O O O O O O O O O Nb O Lu Lu Nb O O O O O O", "tags": "011011101101010001010010001001110010000111001101111111010001000001001111211122121221111211221111112221122222122211212222221212211111221222121111111111111111", "positions_angstrom": [[2.528, 2.356, 7.801], [0.425, 9.759, 15.355], [8.442, 0.644, 10.071], [9.384, 2.866, 5.529], [1.938, 4.847, 13.209], [8.767, 2.944, 11.418], [7.515, 0.761, 12.507], [5.701, 1.542, 8.187], [3.935, 1.602, 10.24], [2.798, 8.581, 9.435], [9.777, 0.232, 5.798], [10.044, 9.194, 10.804], [1.121, 2.605, 8.575], [7.816, 1.623, 11.212], [4.651, 5.591, 5.259], [5.046, 5.304, 8.413], [5.757, 1.38, 6.574], [8.807, 9.603, 9.777], [10.267, 6.33, 7.614], [6.872, 0.966, 15.327], [6.161, 8.542, 7.916], [0.676, 4.146, 8.419], [4.951, 4.286, 12.74], [8.3, 8.687, 6.247], [2.06, 7.514, 8.399], [2.782, 2.344, 6.183], [5.27, 0.009, 17.22], [6.246, 7.569, 5.473], [6.214, 5.723, 7.381], [5.02, 7.86, 16.532], [2.45, 10.154, 9.073], [8.827, 4.571, 11.53], [2.756, 3.814, 5.495], [6.211, 10.37, 6.099], [6.395, 2.159, 10.652], [10.495, 1.789, 7.734], [9.468, 9.701, 8.253], [2.093, 6.323, 6.09], [4.251, 1.66, 5.961], [2.017, 8.158, 10.784], [1.358, 2.029, 10.031], [7.392, 8.631, 10.037], [6.706, 8.83, 6.419], [8.045, 3.649, 6.115], [1.03, 9.213, 11.521], [4.842, 1.998, 14.216], [3.29, 5.213, 6.077], [5.862, 6.191, 14.346], [1.889, 0.12, 11.522], [5.407, 6.491, 9.515], [2.485, 0.86, 10.206], [5.192, 3.914, 9.257], [4.42, 8.703, 9.774], [7.427, 5.042, 12.316], [1.117, 7.121, 7.128], [6.037, 2.361, 15.259], [1.428, 1.684, 5.534], [7.371, 4.934, 5.287], [9.78, 4.975, 8.38], [0.464, 5.178, 13.863], [6.162, 5.963, 5.776], [6.855, 2.518, 6.138], [9.676, 9.382, 6.682], [8.59, 4.231, 7.555], [10.389, 1.69, 6.102], [5.909, 8.066, 9.407], [3.717, 4.89, 7.608], [0.492, 8.458, 6.437], [5.024, 7.518, 14.875], [9.189, 5.12, 9.969], [5.26, 2.322, 9.547], [6.284, 4.861, 13.492], [3.551, 9.124, 22.741], [3.453, 4.252, 17.311], [1.811, 0.2, 17.308], [3.545, 8.032, 18.705], [1.802, 2.723, 22.311], [1.803, 7.972, 22.309], [10.481, 9.51, 17.377], [7.054, 6.683, 22.677], [0.638, 6.681, 14.528], [3.552, 5.308, 21.21], [5.303, 7.971, 22.31], [0.04, 0.334, 19.08], [8.73, 3.05, 17.036], [5.575, 2.756, 16.795], [5.292, 5.281, 17.246], [0.056, 0.058, 21.21], [1.777, 5.383, 17.161], [1.816, 2.752, 16.812], [0.05, 3.874, 22.734], [5.301, 9.438, 20.921], [1.802, 1.695, 18.643], [7.114, 4.273, 17.466], [5.245, 6.853, 18.535], [8.782, 6.954, 18.552], [7.193, 9.687, 17.249], [7.002, 2.849, 18.905], [0.053, 6.684, 22.677], [3.554, 1.434, 22.683], [1.803, 4.187, 20.919], [5.313, 1.553, 18.613], [3.52, 9.475, 17.281], [8.805, 9.442, 20.917], [1.805, 1.461, 20.729], [8.806, 6.713, 20.723], [8.802, 2.721, 22.304], [0.053, 9.125, 22.735], [8.846, 1.747, 18.62], [7.05, 3.872, 22.73], [5.299, 1.459, 20.723], [7.054, 1.432, 22.674], [10.462, 4.25, 17.13], [1.744, 6.834, 18.588], [5.302, 6.71, 20.726], [6.878, 8.115, 18.557], [5.301, 2.722, 22.304], [8.802, 4.19, 20.916], [8.808, 1.462, 20.721], [0.052, 5.307, 21.209], [1.805, 6.709, 20.726], [7.053, 0.056, 21.208], [0.102, 2.864, 18.729], [3.553, 3.875, 22.737], [0.006, 5.562, 19.0], [7.052, 5.307, 21.209], [3.553, 0.057, 21.215], [1.735, 8.117, 16.851], [8.789, 8.354, 16.992], [3.636, 2.789, 18.694], [2.307, 2.138, 13.581], [3.58, 0.29, 19.073], [1.805, 9.436, 20.917], [8.804, 7.974, 22.305], [7.097, 0.303, 18.996], [3.552, 6.682, 22.681], [0.053, 1.433, 22.681], [5.3, 4.188, 20.915], [3.502, 5.537, 19.054], [7.053, 9.123, 22.734], [0.064, 8.063, 18.817], [3.649, 4.212, 15.311], [0.06, 4.213, 15.089], [8.749, 5.548, 17.098], [3.067, 9.855, 15.243], [1.688, 8.258, 14.767], [7.075, 5.599, 19.066], [1.721, 1.012, 15.248], [5.907, 0.188, 13.597], [3.34, 3.653, 13.629], [8.875, 0.339, 17.161], [9.97, 5.093, 12.564], [1.065, 8.822, 13.068], [3.414, 7.374, 14.505], [5.768, 8.766, 14.216], [6.75, 3.777, 14.715]]}, "structure_after_r2SCAN": {"cell_angstrom": [10.5, 10.5, 28.0], "elements": "O O O O O O O O O Si O O Si Si O Si Si Si O O O O O O O Si O O O O O Si O O O O O O O O O O Si Si Si O Si O O O Si O O O Si Si O O Si Si Si O Si O Si Si O O Si O Si Si O Hf O O Hf Hf Hf O O Hf Hf O O O O Hf O O O O Hf Hf Hf Hf Hf O O O O Hf Hf O O O Hf O Hf O O O Hf Hf O O Hf O O Hf O Hf O O O Hf Hf O O O O O O Hf O O O O O O O O O O O Nb O Lu Lu Nb O O O O O O", "tags": "011011101101010001010010001001110010000111001101111111010001000001001111211122121221111211221111112221122222122211212222221212211111221222121111111111111111", "positions_angstrom": [[2.528, 2.356, 7.801], [0.421, 9.639, 15.178], [8.404, 0.662, 9.941], [9.384, 2.866, 5.529], [2.0, 4.709, 12.985], [8.787, 2.94, 11.276], [7.695, 0.712, 12.424], [5.701, 1.542, 8.187], [3.916, 1.6, 10.236], [2.793, 8.591, 9.412], [9.777, 0.232, 5.798], [9.997, 9.194, 10.767], [1.121, 2.605, 8.575], [7.85, 1.615, 11.13], [4.651, 5.591, 5.259], [5.046, 5.304, 8.413], [5.757, 1.38, 6.574], [8.773, 9.608, 9.747], [10.267, 6.33, 7.614], [6.894, 0.843, 15.138], [6.161, 8.542, 7.916], [0.676, 4.146, 8.419], [5.031, 4.189, 12.554], [8.3, 8.687, 6.247], [2.06, 7.514, 8.399], [2.782, 2.344, 6.183], [5.269, -0.102, 16.989], [6.246, 7.569, 5.473], [6.214, 5.723, 7.381], [5.041, 7.769, 16.312], [2.443, 10.163, 9.042], [8.852, 4.557, 11.442], [2.756, 3.814, 5.495], [6.211, 10.37, 6.099], [6.359, 2.09, 10.685], [10.495, 1.789, 7.734], [9.468, 9.701, 8.253], [2.093, 6.323, 6.09], [4.251, 1.66, 5.961], [1.998, 8.149, 10.738], [1.356, 2.038, 10.033], [7.359, 8.648, 10.044], [6.706, 8.83, 6.419], [8.045, 3.649, 6.115], [0.983, 9.184, 11.454], [4.916, 1.893, 13.975], [3.29, 5.213, 6.077], [5.885, 6.09, 14.213], [1.845, 0.085, 11.478], [5.389, 6.498, 9.508], [2.465, 0.852, 10.193], [5.208, 3.907, 9.257], [4.411, 8.719, 9.764], [7.48, 5.028, 12.232], [1.117, 7.121, 7.128], [6.074, 2.243, 15.055], [1.428, 1.684, 5.534], [7.371, 4.934, 5.287], [9.78, 4.975, 8.38], [0.555, 5.05, 13.686], [6.162, 5.963, 5.776], [6.855, 2.518, 6.138], [9.676, 9.382, 6.682], [8.59, 4.231, 7.555], [10.389, 1.69, 6.102], [5.894, 8.071, 9.403], [3.717, 4.89, 7.608], [0.492, 8.458, 6.437], [5.045, 7.429, 14.67], [9.172, 5.161, 9.917], [5.253, 2.311, 9.551], [6.318, 4.777, 13.357], [3.544, 9.003, 22.497], [3.448, 4.128, 17.079], [1.809, 0.078, 17.093], [3.551, 7.911, 18.479], [1.795, 2.602, 22.067], [1.795, 7.851, 22.065], [10.466, 9.401, 17.164], [7.047, 6.562, 22.434], [0.728, 6.528, 14.38], [3.544, 5.187, 20.966], [5.295, 7.85, 22.066], [0.033, 0.223, 18.848], [8.728, 2.93, 16.799], [5.562, 2.625, 16.567], [5.29, 5.161, 17.012], [0.048, -0.063, 20.966], [1.779, 5.259, 16.93], [1.852, 2.624, 16.581], [0.043, 3.753, 22.49], [5.294, 9.317, 20.677], [1.81, 1.577, 18.409], [7.114, 4.158, 17.222], [5.247, 6.729, 18.301], [8.775, 6.833, 18.306], [7.187, 9.569, 17.012], [6.997, 2.732, 18.66], [0.046, 6.563, 22.433], [3.546, 1.313, 22.439], [1.796, 4.066, 20.675], [5.314, 1.437, 18.382], [3.524, 9.369, 17.072], [8.797, 9.321, 20.673], [1.797, 1.34, 20.485], [8.798, 6.592, 20.479], [8.795, 2.6, 22.06], [0.046, 9.004, 22.491], [8.84, 1.632, 18.381], [7.042, 3.751, 22.486], [5.292, 1.338, 20.479], [7.046, 1.311, 22.43], [10.459, 4.133, 16.904], [1.749, 6.708, 18.355], [5.295, 6.589, 20.482], [6.876, 7.99, 18.319], [5.293, 2.601, 22.06], [8.794, 4.069, 20.672], [8.8, 1.341, 20.477], [0.044, 5.186, 20.965], [1.798, 6.588, 20.482], [7.045, -0.065, 20.964], [0.106, 2.744, 18.475], [3.545, 3.754, 22.493], [-0.002, 5.436, 18.752], [7.044, 5.186, 20.965], [3.545, -0.064, 20.971], [1.757, 7.997, 16.638], [8.783, 8.237, 16.764], [3.642, 2.671, 18.469], [2.386, 1.998, 13.365], [3.579, 0.168, 18.834], [1.798, 9.315, 20.673], [8.796, 7.853, 22.062], [7.094, 0.182, 18.758], [3.545, 6.561, 22.437], [0.045, 1.312, 22.437], [5.292, 4.068, 20.671], [3.499, 5.413, 18.812], [7.046, 9.002, 22.49], [0.065, 7.934, 18.58], [3.68, 4.093, 15.076], [0.125, 4.048, 14.869], [8.749, 5.433, 16.846], [3.069, 9.754, 15.029], [1.72, 8.137, 14.605], [7.08, 5.478, 18.821], [1.696, 0.902, 15.018], [5.988, 0.087, 13.361], [3.408, 3.518, 13.399], [8.869, 0.221, 16.932], [10.032, 5.051, 12.422], [0.989, 8.733, 12.969], [3.448, 7.286, 14.275], [5.806, 8.655, 13.982], [6.79, 3.678, 14.564]]}, "run_times": ["melt and quench of 2 cells with the learned potential PET-MAD, 64 runs (156 atoms): 2,317 to 8,830 s each on 4 vCPUs (AMD EPYC, Intel Xeon).", "r²SCAN relaxation, 128 runs (156 atoms): 82 to 700 s each on 16 vCPUs (AMD EPYC, Intel Xeon).", "HSE06 single point, 4 runs (156 atoms): 394 to 645 s each on 16 vCPUs (AMD EPYC, Intel Xeon)."]}